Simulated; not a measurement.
{"fragment": "CH3", "formula": "CH3", "covered_by": "CH3*, 6 in the cell, or 5.9 a nm²", "face": "Ru(0001)", "about": "Part of a network of reactions for the thermal atomic layer deposition of Ru on itself. The slab was cut from the crystal at rev-vdW-DF2's lattice (a = 2.711, c = 4.276 Å), and is 6.4 Å thick, with its lowest 50% of atoms held. In rev-vdW-DF2's tests of this slab with Cl, CO and an adatom, a finer k-mesh than the energies' moved an energy of adsorption by up to 0.01 eV (0.5%), a wider cell (where the site was the same) by 0.01 eV (0.6%), and more held layers by 0.07 eV (3.3%), where the percentages are of those energies' mean size.", "method": "Plane-wave PAW DFT in our DFT code. rev-vdW-DF2 made the structures and vibrations, from starts that learned potentials proposed, and r²SCAN+rVV10, optB88-vdW and RPBE are single points on those structures. optB88-vdW is close kin to rev-vdW-DF2, so their agreement shows little. RPBE has no dispersion, so it binds large fragments too weakly, to the slab and to each other. A star marks what is adsorbed. Energies are electronic, with no zero-point energy unless they say so. PET-MAD ran with D3 dispersion. The slab is Ru64, with its lowest 32 atoms held, in a cell of 1.02 nm² by 22.5 Å, with a dipole correction. Its k-mesh is 2×2 shifted for structures and 3×3 shifted for energies, which are extrapolated from a Gaussian smearing of 0.2 eV. Each energy had a search for lower electronic states. rev-vdW-DF2's also tested for a magnet, and the other methods have spin only where it found one. In a bond or a structure the slab's atoms are marked (s) and the layer's (l), and z is from the slab's highest atom under the layer alone. Atoms count as bonded within 1.22 times the sum of their covalent radii plus 0.1 Å, and hollows of different stacking aren't told apart. Wavenumbers are with the slab held still, so by the reduced mass the stretch of a bond to one of its atoms is too low, by up to about half where that atom is much the lighter. The layer is held still too, so the stretch of a heavy atom's bond to one of its light atoms can be several times too low. The layer's copies are spectators, and whatever the equation names is added to them. Every structure has that same count, which stay whole on the slab but are arranged anew, and its energy is taken against the layer alone, as its own search arranged it, which needn't be the lowest way. What is added can squeeze the spectators into the rest of a small cell, which can cost more than on a wide face at this coverage. Only a metal atom that is added, bare or in a complex, may bond to spectators, and not if one of its ligands is their like. Any other bond to one counts as another species, and so as another step. Whether such a layer would form, or last at a process's temperature, isn't tested here.", "the_layer_alone_in_rev-vdW-DF2": {"copies_by_their_bonds": {"C to 3 Ru": 4, "C to 2 Ru": 2}}, "known_errors": ["Against 9 binding energies of H, O and small molecules on Ru, Rh and Ir, derived from measurements, the mean absolute error was 0.33 eV (29% of the mean size) in rev-vdW-DF2, 0.49 (43%) in r²SCAN+rVV10, 0.33 (29%) in optB88-vdW and 0.29 (25%) in RPBE. In rev-vdW-DF2, all of them were too strong. RPBE's error is mostly that of NH₃ and two alkanes, which it binds too weakly or not at all. In rev-vdW-DF2, 7 differences between them of over 0.2 eV (0.61 on average) were 25% off, and 100% had the right sign. So rev-vdW-DF2 missed our pass mark (0.2 eV and 25%, with differences under 50% off and 85% right in sign). Trends between faces are barely tested. No measured case had a halogen, a precursor or a large ligand, or was on Mo or a compound.", "That check is of clean faces. Among spectators only two values were checked, water's binding among O on Ru and CO's barrier to burning among O on Rh (with 0.44 of a layer, against the measured 0.5), and the mean absolute error was 0.18 eV (20% of the mean size) in rev-vdW-DF2, 0.33 (37%) in r²SCAN+rVV10, 0.18 (21%) in optB88-vdW and 0.27 (30%) in RPBE. These are too few for a pass.", "A lower arrangement may exist. A fragment that is no step's reactant has seldom had such a start.", "Of 161 random states and tops on covered faces, a search twice as long from another seed found one lower by over 0.1 eV for 29 (18%), by 1.12 eV at most, and only a higher one for 25. It found one for 1 of the 2 that had none.", "In 14 random cases with no spin in the narrower cells, VASP's r²SCAN+rVV10 gave the saddles' heights over their two ends within 0.008 eV of this program's on average (1.0% of their mean size), and 0.04 eV at worst."], "search": "The learned potential PET-MAD relaxed 72 starts, and then 32 changes to the lowest. Some were set aside, as a spectator rose out of contact with the slab (11 starts); a spectator broke up (6 starts). Another learned potential relaxed the lowest again. DFT relaxed 6 of the proposed structures.", "reaction": "CH3(g) → CH3*", "its_energy_eV": {"covered": {"rev-vdW-DF2": -2.09, "r²SCAN+rVV10": -1.97, "optB88-vdW": -2.14, "RPBE": -1.47, "range": "0.67 eV, 35% of their mean size (0.17 eV without RPBE)", "signs": "agree"}, "clean": {"rev-vdW-DF2": -2.48, "r²SCAN+rVV10": -2.46, "optB88-vdW": -2.33, "RPBE": -1.78}}, "rise_from_the_clean_face_eV": {"rev-vdW-DF2": 0.39, "r²SCAN+rVV10": 0.5, "optB88-vdW": 0.2, "RPBE": 0.32, "range": "0.30 eV, 85% of their mean size (0.30 eV without RPBE)", "signs": "agree"}, "in_rev-vdW-DF2": {"bonded": "C to 1 Ru", "bonded_on_the_clean_face": "C to 3 Ru", "bonds_to_the_slab_Å": {"C1–Ru(s)": [2.16]}, "own_bonds_Å": {"C1–H2": 1.1, "C1–H3": 1.1, "C1–H4": 1.1}, "bader_charge_e": -0.3, "bader_charges_e": {"C1": -0.22, "H2": -0.02, "H3": -0.03, "H4": -0.02}, "work_function_eV": {"the_layer_alone": 3.84, "with_it": 4.08}, "wavenumbers_cm-1": "86 150 189 419 631 640 1122 1390 1394 2926 2995 3009", "to_the_nearest_spectators_Å": ["H2–H(l) 2.14", "H4–H(l) 2.18", "H3–H(l) 2.25"], "structure_Å": "C1 0.00 0.00 2.17; H2 -0.07 -1.03 2.55; H3 -0.88 0.55 2.52; H4 0.89 0.47 2.63; Ru(s) 0.22 0.04 0.02; H(l) -1.12 -2.85 2.15; H(l) 2.09 2.20 2.08; H(l) -2.94 -0.26 2.11"}, "run_times": ["a search for a fragment's layers with the learned potential PET-MAD (120 atoms): 2,572 s on 16 vCPUs (AMD EPYC).", "anneals by molecular dynamics, and relaxations with a learned potential, and not DFT, 2 runs (88 to 92 atoms): 92 to 100 s each on one shared H100.", "relaxations with a learned potential, and not DFT, 3 runs (88 to 92 atoms): 1 to 2 s each on one shared H100.", "rev-vdW-DF2 relaxation of a slab in our DFT code, 14 runs (88 to 92 atoms): 46 to 316 s each on 16 vCPUs (AMD EPYC, Intel Xeon).", "rev-vdW-DF2 single point on a slab in our DFT code, with a search for lower electronic states, 4 runs (88 to 92 atoms): 33 to 450 s each on 16 vCPUs (AMD EPYC, Intel Xeon).", "a search for a fragment's poses with the learned potential PET-MAD (68 atoms): 67 s on 16 vCPUs (AMD EPYC).", "a search for a fragment's poses among spectators with the learned potential PET-MAD (92 atoms): 325 s on 16 vCPUs (AMD EPYC).", "r²SCAN+rVV10 single point on a slab in our DFT code, with a search for lower electronic states, 2 runs (88 to 92 atoms): 120 to 124 s each on 16 vCPUs (AMD EPYC).", "optB88-vdW single point on a slab in our DFT code, with a search for lower electronic states, 2 runs (88 to 92 atoms): 42 to 43 s each on 16 vCPUs (AMD EPYC).", "RPBE single point on a slab in our DFT code, with a search for lower electronic states, 2 runs (88 to 92 atoms): 34 to 45 s each on 16 vCPUs (AMD EPYC).", "rev-vdW-DF2 force constants of an adsorbate by finite differences in our DFT code (92 atoms): 279 s on 16 vCPUs (AMD EPYC)."]}